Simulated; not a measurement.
{"formula": "Cu2SiS3", "space_group": "Cc", "property": "surface energy and band edges", "of": {"face": "(0 1 0)", "termination": "S, with CuSiS at 0.11 Å beneath it as cut"}, "method": {"name": "r²SCAN on a slab, with HSE06 for the band edges that are marked so", "program": "dft", "known_error": "In our tests on ten faces, ionisation energies were on average 0.4 eV off in HSE06 and 0.8 in r²SCAN, and up to 1.1 and 1.7 too low (MgO), and seven faces' affinities 0.3 and 0.4 eV off on average, and up to 0.9 and 1.2; the surface energy is untested."}, "notes": ["The band edges are the crystal's own, and leave out the face's states in the gap.", "The cut breaks 5.3 Cu–S (2.28 Å) and 5.3 Si–S (2.22 Å) bonds per nm², for the two new faces together.", "The slab is bare and stoichiometric. A learned potential (PET-OMat) chose its cut and starting positions, from which r²SCAN relaxed it, with its middle held. A reconstruction may have been missed.", "The remaining notes are on the crystal's structure and ground state.", "r²SCAN puts Cu's and Ag's filled d levels too high, so such a compound's gap is typically 0.6 to 1.1 eV too narrow, and can close."], "structure": {"cell": {"a": 6.308, "b": 11.102, "c": 6.288, "beta": 108.31}, "sites": [["Cu", "4a", 0, 0.0875, 0], ["Cu", "4a", 0.0003, 0.2551, 0.4978], ["Si", "4a", 0.0216, 0.4152, 0.0203], ["S", "4a", 0.3716, 0.4158, 0.117], ["S", "4a", 0.3824, 0.2387, 0.6178], ["S", "4a", 0.3868, 0.0757, 0.1448]], "relaxed_in": "r²SCAN", "starting_structure": "a calculated one from the Materials Project", "slab": {"atoms": 36, "thickness_A": 16.7, "surface_cell": {"a": 6.31, "b": 6.29, "gamma": 71.7}}}, "values": {"surface_energy_J_per_m2": 0.5, "ionisation_energy_eV": 5.35, "electron_affinity_eV": 3.74, "ionisation_energy_hse06_eV": 5.99, "electron_affinity_hse06_eV": 3.52, "gap_at_face_eV": 0.99, "empty_surface_states_below_conduction_bottom_eV": 0.63, "tensile_surface_stress_averaged_over_directions_N_per_m": 0.9, "outer_atoms_move_out_from_slab_middle_A": {"S": 0.23}}, "ground_state": {"method": "r²SCAN", "program": "dft", "energy_above_hull_meV_per_atom": 6, "magnetic_order": "none"}, "run_times": {"this_property": ["The learned potential PET-OMat, first guess at the structure, which DFT may not use (12 atoms): 7 s on 4 vCPUs (AMD EPYC).", "The learned potential PET-OMat, screening and relaxations of candidate slabs, 5 runs (at most 128 atoms): from 77 s (1 face) to 4.3 min (15 faces) on 16 vCPUs, summing to 10 min.", "r²SCAN relaxation in a fixed cell, 2 runs (9 k-points, cell with vacuum): 49 s (24 atoms, 8 steps) and 89 s (36 atoms, 4 steps) on 16 vCPUs.", "r²SCAN single point, 8 runs: from 15 s (24 atoms, 4 k-points, cell with vacuum) to 72 s (24 atoms, 45 k-points) on 4 vCPUs, summing to 3.7 min.", "r²SCAN single point, 19 runs: from 17 s (24 atoms, 40 k-points) to 12 min (72 atoms, 45 k-points, cell with vacuum) on 16 vCPUs, summing to 60 min.", "r²SCAN single point with band energies (36 atoms, 16 k-points, bands at 20 k-points, cell with vacuum): 2.0 min on 16 vCPUs (AMD EPYC).", "r²SCAN single point with band energies, 2 runs (12 atoms, bands at 1 k-point): 14 s (36 k-points) and 16 s (45 k-points) on 4 vCPUs (Intel Xeon).", "HSE06 single point with band energies (12 atoms, 45 k-points, bands at 4 k-points): 66 s on 16 vCPUs (AMD EPYC).", "HSE06 single point (24 atoms, 4 k-points, cell with vacuum): 98 s on 16 vCPUs (AMD EPYC).", "Together these used 21 vCPU-hours.", "These runs were for 9 cuts of its faces together."]}}